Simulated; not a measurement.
{"formula": "YScO2(O2)", "space_group": "Cm", "property": "shifts of the vibrations at Γ with pressure", "method": {"name": "harmonic modes at Γ, from force constants by perturbation theory in r²SCAN, in cells with 2% less and more volume, with the shape and atoms relaxed", "program": "The DFT code, with our own scripts for the modes and their slopes", "known_error": "In our tests on 14 insulators without moments, half of 62 measured slopes, all under 10 cm⁻¹ per GPa, were met within 0.4, and nine in ten within 1.1."}, "notes": ["A Grüneisen parameter is −d ln ν/d ln V, and a slope is that times the frequency over the bulk modulus, both at zero pressure and 0 K.", "In our tests, two codes' Grüneisen parameters differed by up to 0.15 for lines above 170 cm⁻¹, and mostly by up to 0.4 for those from 90 to 150, and none under 90 was compared. For a line near 90 cm⁻¹ that pressure softens fast, they were −5.9 and −4.4.", "Polar modes are taken at their transverse frequencies.", "The cell's angles change too, so the axes' changes needn't add up to the volume's.", "The remaining notes are on the crystal's structure and ground state.", "The gap in r²SCAN is typically 20 to 30% too narrow, by our tests."], "values": {"highest_mode_slope_cm-1_per_GPa": 4.2, "highest_mode_gruneisen_parameter": 0.79, "least_gruneisen_parameter_of_modes_from_50_cm-1": 0.79, "modes": [{"frequency_cm-1": 166, "symmetry": "A″", "allowed_in": "Raman and infrared", "gruneisen_parameter": 0.9, "slope_cm-1_per_GPa": 0.9, "kinetic_energy_and_motion": "Sc 51%, Y 37%"}, {"frequency_cm-1": 174, "symmetry": "A′", "allowed_in": "Raman and infrared", "gruneisen_parameter": 1.0, "slope_cm-1_per_GPa": 1.0, "kinetic_energy_and_motion": "Sc 45%, Y 43%"}, {"frequency_cm-1": 268, "symmetry": "A′", "allowed_in": "Raman and infrared", "gruneisen_parameter": 1.95, "slope_cm-1_per_GPa": 3.1, "kinetic_energy_and_motion": "O 71%, Sc 27%; shifts O₂ groups"}, {"frequency_cm-1": 293, "symmetry": "A″", "allowed_in": "Raman and infrared", "gruneisen_parameter": 3.14, "slope_cm-1_per_GPa": 5.4, "kinetic_energy_and_motion": "O 73%, Sc 20%; shifts O₂ groups"}, {"frequency_cm-1": 302, "symmetry": "A′", "allowed_in": "Raman and infrared", "gruneisen_parameter": 1.84, "slope_cm-1_per_GPa": 3.2, "kinetic_energy_and_motion": "Y 49%, O 45%; stretches Y–O"}, {"frequency_cm-1": 356, "symmetry": "A′", "allowed_in": "Raman and infrared", "gruneisen_parameter": 2.13, "slope_cm-1_per_GPa": 4.4, "kinetic_energy_and_motion": "Sc 48%, O 47%; stretches Sc–O"}, {"frequency_cm-1": 361, "symmetry": "A″", "allowed_in": "Raman and infrared", "gruneisen_parameter": 2.01, "slope_cm-1_per_GPa": 4.2, "kinetic_energy_and_motion": "O 95%; stretches Sc–O"}, {"frequency_cm-1": 375, "symmetry": "A′", "allowed_in": "Raman and infrared", "gruneisen_parameter": 1.86, "slope_cm-1_per_GPa": 4.1, "kinetic_energy_and_motion": "O 81%, Sc 16%; stretches Sc–O"}, {"frequency_cm-1": 398, "symmetry": "A″", "allowed_in": "Raman and infrared", "gruneisen_parameter": 1.48, "slope_cm-1_per_GPa": 3.4, "kinetic_energy_and_motion": "O 94%; turns O₂ groups"}, {"frequency_cm-1": 421, "symmetry": "A′", "allowed_in": "Raman and infrared", "gruneisen_parameter": 1.62, "slope_cm-1_per_GPa": 4.0, "kinetic_energy_and_motion": "O 97%; stretches Sc–O and Y–O"}, {"frequency_cm-1": 456, "symmetry": "A″", "allowed_in": "Raman and infrared", "gruneisen_parameter": 1.48, "slope_cm-1_per_GPa": 4.0, "kinetic_energy_and_motion": "O 94%; stretches Y–O"}, {"frequency_cm-1": 481, "symmetry": "A′", "allowed_in": "Raman and infrared", "gruneisen_parameter": 0.99, "slope_cm-1_per_GPa": 2.8, "kinetic_energy_and_motion": "O 97%; stretches Sc–O"}, {"frequency_cm-1": 494, "symmetry": "A′", "allowed_in": "Raman and infrared", "gruneisen_parameter": 0.88, "slope_cm-1_per_GPa": 2.5, "kinetic_energy_and_motion": "O 91%; stretches Y–O"}, {"frequency_cm-1": 503, "symmetry": "A′", "allowed_in": "Raman and infrared", "gruneisen_parameter": 1.56, "slope_cm-1_per_GPa": 4.6, "kinetic_energy_and_motion": "O 94%; stretches Y–O"}, {"frequency_cm-1": 921, "symmetry": "A′", "allowed_in": "Raman and infrared", "gruneisen_parameter": 0.79, "slope_cm-1_per_GPa": 4.2, "kinetic_energy_and_motion": "O 100%; stretches O–O"}], "bulk_modulus_GPa": 171, "percent_change_of_axes_for_1_percent_of_volume": {"a": 0.29, "b": 0.32, "c": 0.38}}, "structure": {"cell": {"a": 6.687, "b": 3.558, "c": 5.945, "beta": 96.06}, "sites": [["Y", "2a", 0, 0, 0], ["Sc", "2a", 0.3608, 0, 0.4551], ["O", "2a", 0.038, 0, 0.3874], ["O", "2a", 0.3278, 0, 0.0969], ["O", "2a", 0.5855, 0, 0.7637], ["O", "2a", 0.7762, 0, 0.6639]], "relaxed_in": "r²SCAN", "starting_structure": "a calculated one from the Alexandria database"}, "ground_state": {"method": "r²SCAN", "program": "dft", "energy_above_hull_meV_per_atom": 76, "magnetic_order": "none"}, "notes_on_the_results": {"notes": ["A separate calculation of its harmonic spectrum, by frozen waves, found no imaginary mode at its own wavevectors."]}, "run_times": {"this_property": ["r²SCAN relaxation in a fixed cell, 9 runs (6 atoms, 605 k-points): from 9 s (2 steps) to 17 s (5 steps) on 16 vCPUs, summing to 1.9 min.", "r²SCAN DFPT Γ-point phonons with their ground state, 3 runs (6 atoms, 128 k-points): 12 to 13 s each on 16 vCPUs (Intel Xeon), summing to 37 s.", "Together these used 40 vCPU-minutes."]}}